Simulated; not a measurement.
{"formula": "CuZn6Al2", "space_group": "C2/m", "property": "relaxed structure and formation energy", "method": {"name": "r²SCAN", "program": "dft", "known_error": "On alloys and other crystals with few anions or none in our tests, it missed measured formation enthalpies by 0.05 eV per atom and volumes by 1.5% on average. Its competing phases and elements may have used any of our builds. Put on one zero, their energies agreed within 0.13 meV per atom in nine of ten, but about one magnetic run in fifty ended in another state."}, "notes": ["DFT took every step of the relaxation. No distortion of lower symmetry was looked for, except any that an order of spins or orbitals brings, so the crystal may be unstable against one.", "The hull is built from a list of measured and predicted phases of these elements, in the same method. Most of those were relaxed by a learned potential and then loosely by DFT, which in a few left the potential's cell as it was.", "In our tests the cohesive energies of 22 transition metals missed by 0.4 eV per atom on average, and a compound carries its elements' errors in proportion.", "The states at the Fermi level are averaged over about 0.1 eV.", "A label such as Zn1 counts that element's sites, in the structure's order.", "The formation energy is relative to fcc Cu, hcp Zn and fcc Al.", "Our list of phases has no other structure of this formula, so none was compared."], "caution": "Some of these results are doubtful; see the notes after them.", "structure": {"cell": {"a": 12.861, "b": 2.6, "c": 8.275, "beta": 98.17}, "sites": [["Cu", "2a", 0, 0, 0], ["Zn", "4i", 0.104, 0, 0.5715], ["Zn", "4i", 0.228, 0, 0.3112], ["Zn", "4i", 0.3311, 0, 0.977], ["Al", "4i", 0.4652, 0, 0.7325]], "relaxed_in": "r²SCAN", "before_relaxation": {"source": "a calculated one from the Alexandria database", "space_group": "P-1", "cell": {"a": 2.682, "b": 6.609, "c": 8.293, "alpha": 82.12, "beta": 87.16, "gamma": 79.47}, "sites": [["Cu", "1a", 0, 0, 0], ["Zn", "2i", 0.147, 0.7894, 0.5808], ["Zn", "2i", 0.1889, 0.5559, 0.3209], ["Zn", "2i", 0.3344, 0.3351, 0.9835], ["Al", "2i", 0.4991, 0.0665, 0.7343]]}}, "values": {"formation_energy_eV_per_atom": 0.01, "energy_above_hull_meV_per_atom": 80, "cohesive_energy_eV_per_atom": 2.2, "band_gap_eV": 0.0, "states_at_fermi_level_per_eV_per_atom": 0.24, "unenhanced_sommerfeld_coefficient_mJ_per_K2_per_mol_of_atoms": 0.56, "density_g_per_cm3": 6.18, "volume_Å3_per_atom": 15.22, "magnetic_order": "none", "dimensions_of_bonding": 3, "is_polar": false, "nearest_neighbours_Å": {"Cu–Zn": 2.52, "Zn–Zn": 2.53, "Cu–Al": 2.55}, "neighbours": {"Cu": "4 Zn at 2.52 Å, 4 Al at 2.55 Å and 2 Cu at 2.60 Å", "Zn1": "6 Zn at 2.59 to 2.86 Å and 4 Al (2 at 2.71 and 2 at 2.86 Å)", "Zn2": "8 Zn (7 at 2.59 to 2.86 and 1 at 3.23 Å) and 2 Al at 2.78 Å", "Zn3": "2 Cu at 2.52 Å, 7 Zn (6 at 2.53 to 2.73 and 1 at 3.23 Å) and 2 Al at 2.84 and 3.29 Å", "Al": "2 Cu at 2.55 Å, 2 Al at 2.60 Å and 8 Zn (7 at 2.71 to 2.86 and 1 at 3.29 Å) [distorted anticuboctahedron]"}, "lowest_mixture_of_other_formulas": [{"formula": "Zn", "share_of_atoms": 0.667}, {"formula": "CuAl2", "space_group": "Fm-3m", "share_of_atoms": 0.333, "formation_energy_eV_per_atom": -0.211, "structure_is_from": "the Materials Project"}], "energy_above_that_mixture_meV_per_atom": 80, "lower_form_from_a_second_start": {"space_group": "C2/m", "cell": {"a": 13.231, "b": 2.623, "c": 8.201, "beta": 110.49}, "sites": [["Cu", "2a", 0, 0, 0], ["Zn", "4i", 0.1236, 0, 0.6038], ["Zn", "4i", 0.196, 0, 0.3348], ["Zn", "4i", 0.3235, 0, 0.9624], ["Al", "4i", 0.4927, 0, 0.7263]]}}, "notes_on_the_results": {"notes": ["The crystal's relaxation began in space group P-1 with 9 atoms in the primitive cell, and ended within 0.03 Å of the higher symmetry of space group C2/m.", "Started from a learned potential's guess instead, DFT relaxes the crystal into another form, with space group C2/m and 14.81 Å³ per atom, which is 4 meV per atom lower.", "Neighbours in that form: Cu has 4 Al at 2.57 Å, 6 Zn (4 at 2.60 and 2 at 3.05 Å) and 2 Cu at 2.62 Å [cuboctahedron]. Zn1 has 7 Zn (5 at 2.61 to 2.70 and 2 at 3.11 to 3.19 Å) and 4 Al (2 at 2.64 and 2 at 2.92 Å). Zn2 has 9 Zn at 2.61 to 2.90 Å, 2 Al at 2.71 Å and 1 Cu at 3.05 Å [anticuboctahedron]. Zn3 has 7 Zn (6 at 2.59 to 2.70 and 1 at 3.19 Å), 2 Cu at 2.60 Å and 1 Al at 2.84 Å. Al has 2 Cu at 2.57 Å, 2 Al at 2.62 Å and 7 Zn at 2.64 to 2.92 Å.", "The other values and the later notes are of the crystal, and not of that form.", "No lower state came from starting with parallel spins."]}, "run_times": {"relaxation_and_ground_state": ["The learned potential PET-MAD, first guess at the structure, which DFT may not use (9 atoms): 21 s on 4 vCPUs (Intel Xeon).", "r²SCAN single point, 4 runs (9 atoms): from 13 s (264 k-points, light settings) to 22 s (96 k-points, spin-polarised) on 4 vCPUs (Intel Xeon), summing to 71 s.", "r²SCAN single point, 4 runs (9 atoms, spin-polarised, light settings): from 12 s to 19 s (both of those: 256 k-points) on 16 vCPUs (Intel Xeon), summing to 59 s.", "r²SCAN relaxation, 6 runs (9 atoms): from 17 s (112 k-points, 11 steps) to 63 s (280 k-points, 15 steps) on 16 vCPUs (Intel Xeon), summing to 4.1 min.", "r²SCAN single point with band energies (9 atoms, 360 k-points, bands at 834 k-points): 20 s on 16 vCPUs (Intel Xeon).", "Together these used 93 vCPU-minutes."]}}